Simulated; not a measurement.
{"formula": "Fr2KSmF6", "space_group": "Fm-3m", "property": "band gap", "method": {"name": "HSE06, without phonons or spin–orbit coupling, but for the values that name the coupling", "program": "our DFT code", "known_error": "In our tests on 19 halides to which it gave over 6 eV, HSE06 was 2 eV narrower than the measured gap on average."}, "notes": ["Real 4f levels can lie within the gap, and absorb light below it.", "Coordinates of k are in the reciprocal axes of the conventional cell.", "The remaining notes are on the crystal's structure and ground state.", "Nearly all the compounds of Fr from which the hull is built are copies of like elements' compounds, so a missing competing phase is likelier than usual.", "Sm is calculated as trivalent, with its 4f electrons held in the core, so their moment and levels are left out. Its PAW file is pslibrary's, regenerated with an added f projector that was set by agreement with VASP.", "Sm's empty 4f level may really lie below the conduction band, and narrow the gap.", "The ground state's values with spin–orbit coupling are our DFT code's without it, plus the changes that VASP finds in r²SCAN, since our DFT code can't add it with our PAW files that hold 4f electrons in the core."], "values": {"band_gap_eV": 8.17, "gap_type": "direct", "valence_top_at": "Γ", "conduction_bottom_at": "Γ", "least_direct_gap_eV": 8.17, "band_gap_with_spin_orbit_eV": 8.08, "least_direct_gap_with_spin_orbit_eV": 8.08}, "structure": {"cell": {"a": 9.615}, "sites": [["Fr", "8c", 0.25, 0.25, 0.25], ["K", "4a", 0, 0, 0], ["Sm", "4b", 0.5, 0.5, 0.5], ["F", "24e", 0.2675, 0, 0]], "relaxed_in": "r²SCAN", "starting_structure": "a guess, made by putting other elements into another crystal's structure, with its cell estimated from like compounds, by learned potentials and a fit to DFT's volumes"}, "ground_state": {"method": "r²SCAN", "program": "our DFT code", "energy_above_hull_meV_per_atom": 0, "band_gap_eV": 6.98, "band_gap_with_spin_orbit_eV": 6.89, "magnetic_order_without_4f_moments": "none"}, "notes_on_the_results": {"notes": ["The valence bands are as high at a point near k = (0.33, 0, 0), to within 0.01 eV.", "The gap with spin–orbit coupling is HSE06's, less the 0.09 eV that the coupling takes from the gap in VASP's r²SCAN on this structure. That is only an estimate. The least direct gap with it is estimated in the same way. The coupling can't be added in our DFT code, since our PAW files with 4f electrons in the core are only scalar-relativistic."]}, "run_times": {"this_property": ["Our DFT code, HSE06 single point with band energies (10 atoms, 3×3×3 k-mesh, bands at 4 k-points): 74 s on 16 vCPUs (AMD EPYC)."]}}